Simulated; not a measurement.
{"formula": "SrY2O4", "space_group": "Fd-3m", "property": "refractive index and optical absorption", "method": {"name": "r²SCAN by independent particles, moved to HSE06's gap, without excitons, local fields, phonons or spin–orbit coupling", "program": "dft", "known_error": "In our tests on 54 crystals with direct gaps over 1.2 eV, it missed the refractive index measured below the gap by 3% on average, while Abbe numbers were about a quarter too high, and absorption near the edge was often only half the measured."}, "notes": ["The remaining notes are on the crystal's structure and ground state.", "The gap in r²SCAN is typically 20 to 30% too narrow, by our tests."], "values": {"refractive_index_at_long_wavelengths": 1.83, "electronic_permittivity": 3.36, "refractive_index_at_589_nm": 1.86, "abbe_number": 40, "onset_of_direct_absorption_at_1_per_μm_eV": 5.57, "onset_above_band_gap_eV": 0.29, "onset_of_direct_absorption_at_10_per_μm_eV": 5.96, "direct_absorption_at_589_nm_per_μm": 0, "efficiency_of_an_ideal_solar_cell_0.5_μm_thick_by_direct_absorption_percent": 0.0}, "structure": {"origin_choice": 2, "cell": {"a": 9.78}, "sites": [["Sr", "8a", 0.125, 0.125, 0.125], ["Y", "16d", 0.5, 0.5, 0.5], ["O", "32e", 0.2669, 0.2669, 0.2669]], "relaxed_in": "r²SCAN", "starting_structure": "a calculated one from the Open Quantum Materials Database"}, "ground_state": {"method": "r²SCAN", "program": "dft", "energy_above_hull_meV_per_atom": 26, "magnetic_order": "none"}, "notes_on_the_results": {"notes": ["Every transition is moved up by 0.95 eV, which makes the least direct gap 5.54 eV, as in HSE06. The band gap in HSE06 is 5.28 eV, and without phonons nothing is absorbed between the two.", "The transition across r²SCAN's least direct gap, at Γ, is allowed: its Kane energy 2|p|²/m is 3.93 eV, as a mean over polarisations. That is summed over the 3 transitions within about 0.03 eV of the lowest.", "Up to 13 eV, the mean ε₂, smoothed, has peaks of 4.6 at 8.3 eV, 4.4 at 8.9 eV, 4.0 at 9.8 eV and 4.7 at 12.6 eV.", "The onsets share the error of HSE06's gap. In our tests on crystals other than halides to which it gave 4 to 6 eV, HSE06 missed 14 measured band gaps by 0.4 eV on average, nearly always too narrow, and 28 edges of absorption by as much, either way.", "The remaining notes are on the crystal's structure and ground state.", "The crystal lies 26 meV per atom above another structure of this formula, a measured one (COD 2002282) in space group Pnma."]}, "run_times": {"this_property": ["HSE06 single point with band energies (14 atoms, 3×3×3 k-mesh, bands at 3 k-points): 12 s on 16 vCPUs (AMD EPYC).", "r²SCAN single point with independent-particle optics, 2 runs (14 atoms, 4×4×4 k-mesh): 9 s (1 k-point for the optics, 60 empty bands) and 64 s (78 empty bands) on 4 vCPUs (AMD EPYC).", "Together these used 8.1 vCPU-minutes."]}}